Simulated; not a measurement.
{"formula": "BaSn2Bi3", "space_group": "Pmmn", "property": "Mössbauer parameters", "of": {"nucleus": "119Sn"}, "method": {"name": "r²SCAN+rVV10", "program": "dft", "known_error": "In our tests its isomer shifts missed 27 measured ones by 0.12 mm/s on average, and its splittings were typically a quarter off, and too large for tin(II)."}, "notes": ["The parameters are for atoms at rest. Velocities are for the γ ray of 23.87 keV. The splitting has the sign of eQVzz, for the excited level's tabulated quadrupole moment Q of −132 mb (Stone, IAEA, INDC(NDS)-0833, 2021).", "The isomer shift is against CaSnO₃ or SnO₂, from the density at the nucleus by a straight line that is fitted to the measured shifts of 27 sites. How well it ranks similar crystals hasn't been tested.", "Spin–orbit coupling is left out, which can move the gradients at and beside Sn and Bi. In our tests it moved some heavy elements' by next to nothing, and Bi's in Bi₂Se₃ by over half."], "structure": {"origin_choice": 2, "cell": {"a": 4.405, "b": 16.774, "c": 5.601}, "sites": [["Ba", "2a", 0.25, 0.25, 0.2653], ["Sn", "4e", 0.25, 0.5888, 0.5739], ["Bi", "2b", 0.25, 0.75, 0.2368], ["Bi", "4e", 0.25, 0.0866, 0.7964]], "relaxed_in": "r²SCAN+rVV10", "starting_structure": "a calculated one from the Alexandria database"}, "values": {"sites": {"Sn": {"isomer_shift_mm_per_s": 2.7, "quadrupole_splitting_mm_per_s": 0.73, "Vzz_1e21_V_per_m2": -8.29, "asymmetry": 0.65, "Vzz_axis": "at 52° to its shortest bond (to Bi)"}}}, "ground_state": {"method": "r²SCAN+rVV10", "program": "dft", "energy_above_hull_meV_per_atom": 116, "magnetic_order": "none"}, "notes_on_the_results": {"notes": ["By Löwdin's projections, Sn's valence shell holds 1.64 s and 2.37 p electrons, of which the p orbital along the axis of Vzz holds 0.87 electrons, and the two across it 0.75 each on average. These counts move charge from anions to cations, so they compare only between sites with like neighbours, and to about 0.03 electron. In our tests an imbalance of under 0.2 electron followed the gradient poorly. In a few test crystals an s electron was worth about +3.6 mm/s of shift, and a p electron −0.4."]}, "run_times": {"this_property": ["r²SCAN+rVV10 single point with electric field gradients, 2 runs (12 atoms): 14 s (462 k-points) and 15 s (224 k-points) on 16 vCPUs (AMD EPYC).", "r²SCAN+rVV10 single point (12 atoms, 224 k-points): 20 s on 16 vCPUs (AMD EPYC).", "Together these used 13 vCPU-minutes."]}}